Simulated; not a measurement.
{"formula": "TiMn2P12", "space_group": "C2/c", "property": "orbital make-up of the electronic states", "method": {"name": "r²SCAN, with Löwdin's projections of the states", "program": "our DFT code", "known_error": "In our tests on 61 crystals, our DFT code and VASP agreed within 0.05 eV on a centre and 1 point on a share nine times in ten, but another choice of orbitals often changes a share by 10 to 60% of itself, and typically moves a centre by 0.1 eV, or by 0.3 for an early metal's d and 0.7 for a metal's p."}, "notes": ["Our DFT code projects the states on free atoms' orbitals, made orthogonal by Löwdin's method, and our own script averages over energy, so counts and shares are approximate.", "A shell's centre is the mean energy of the middle 80% of its filled states, over all its element's atoms, and its marks are the means around their 10% and 90% points. Its count includes its share of the bonds, so a formally empty shell has one too.", "Energies are from the Fermi level, and states are counted down to −12 eV, or −17 for Ti 3d and P 3p. A shell may have gaps between its marks, so its centre is a mean and needn't be a level. Weight in a distant band can pull a mark far out, and the centre too.", "Densities of states are of both spins, and are converged to about 5%, except beside narrow peaks and in dips. Those at the Fermi level are averaged over about 0.1 eV, so beside a steep edge they take in its tail.", "The rest of the states lies in shells that aren't named, such as most elements' outer s, or in no orbital, as between the atoms. Most metals' empty p shells aren't projected on, so their neighbours' counts and shares take in part of that weight.", "The remaining notes are on the crystal's structure and ground state.", "r²SCAN can give a metal moments that are too large, or that the real one lacks, and can choose the wrong order."], "caution": "The crystal's structure or ground state is in some doubt; see the notes after the results.", "values": {"filled_shells": {"Ti 3d": {"electrons_per_atom": 2.9, "centre_eV": -2.1, "lower_mark_eV": -6.2, "upper_mark_eV": -0.4}, "Mn 3d": {"electrons_per_atom": 6.1, "centre_eV": -1.93, "lower_mark_eV": -4.8, "upper_mark_eV": -0.5}, "P 3p": {"electrons_per_atom": 3.4, "centre_eV": -4.68, "lower_mark_eV": -10.5, "upper_mark_eV": -1.7}}, "states_at_the_fermi_level_per_eV_per_atom": 0.12, "mean_states_per_eV_per_atom_in_ranges_from_the_fermi_level": {"−1.5 to 0 eV": 0.47, "−0.3 to 0 eV": 0.2, "0 to 0.3 eV": 0.13, "0 to 1.5 eV": 0.28}, "shares_at_the_fermi_level_percent": {"Ti 3d": 53, "P 3p": 20, "Mn 3d": 18, "the rest": 9}, "states_at_the_fermi_level_per_eV_per_atom_of_its_element": {"Ti 3d": 0.94, "Mn 3d": 0.16, "P 3p": 0.03}}, "structure": {"cell": {"a": 16.037, "b": 5.792, "c": 10.645, "beta": 115.22}, "sites": [["Ti", "4e", 0, 0.1972, 0.25], ["Mn", "8f", 0.1829, 0.3103, 0.0462], ["P", "8f", 0.0326, 0.4495, 0.9281], ["P", "8f", 0.0627, 0.148, 0.667], ["P", "8f", 0.1173, 0.0509, 0.508], ["P", "8f", 0.1572, 0.3254, 0.2438], ["P", "8f", 0.1782, 0.3266, 0.8364], ["P", "8f", 0.2261, 0.3202, 0.5744]], "relaxed_in": "r²SCAN", "starting_structure": "a calculated one from the Materials Project"}, "ground_state": {"method": "r²SCAN", "program": "our DFT code", "energy_above_hull_meV_per_atom": 5, "magnetic_order": "ferromagnetic"}, "notes_on_the_results": {"notes": ["Within 1.5 eV of the Fermi level the density of states, per eV and atom and averaged over about 0.1 eV, is highest (0.64) at −1.20 eV. Within 1.5 eV of the Fermi level it is lowest (0.12) at +0.05 eV.", "The remaining notes are on the crystal's structure and ground state.", "In its magnetic order, a distortion shifts atoms by up to 0.03 Å, which is averaged out in the structure that is given.", "The ground state's bands, in r²SCAN, touch or overlap only slightly, and that functional can close a real gap."]}, "run_times": {"this_property": ["Our DFT code, r²SCAN single point with density of states (60 atoms, 80 k-points, 441-point k-mesh for the density of states, spin-polarised): 35 min on 16 vCPUs (Intel Xeon)."]}}